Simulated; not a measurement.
{"step": "CHCHO* → C2H2* + O*", "face": "Rh(100)", "about": "Part of a network of reactions for the thermal atomic layer deposition of Rh on itself. The slab was cut from the crystal at rev-vdW-DF2's lattice (a = 3.811 Å), and is 7.6 Å thick, with its lowest 60% of atoms held. In rev-vdW-DF2 its surface energy is 14% above that of the lowest face that was tried, (111). In rev-vdW-DF2's tests of this slab with Cl, CO and an adatom, a finer k-mesh than the energies' moved an energy of adsorption by up to 0.01 eV (0.6%), a wider cell (where the site was the same) by 0.007 eV (0.4%), and more held layers by 0.02 eV (1.1%), where the percentages are of those energies' mean size.", "method": "Plane-wave PAW DFT in our DFT code. rev-vdW-DF2 made the structures and vibrations, from starts that learned potentials proposed, and r²SCAN+rVV10, optB88-vdW and RPBE are single points on those structures. optB88-vdW is close kin to rev-vdW-DF2, so their agreement shows little, and RPBE has no dispersion, so it binds large fragments too weakly. A star marks what is adsorbed. Each fragment is alone in its cell on a clean face, where a film that grows is crowded and rough. Energies are electronic, with no zero-point energy unless they say so. The slab is Rh80, with its lowest 48 atoms held, in a cell of 1.16 nm² by 22.5 Å, with a dipole correction. Its k-mesh is 2×2 shifted for structures and 3×3 for energies, which are extrapolated from a Gaussian smearing of 0.2 eV. Each energy had a search for lower electronic states. rev-vdW-DF2's also tested for a magnet, and the other methods have spin only where it found one. Wavenumbers are with the slab held still, so by the reduced mass the stretch of a bond to one of its atoms is too low, by up to about half where that atom is much the lighter. Reactants and products are each at their lowest found, and apart, from runs that aren't among those timed here. Atoms count as bonded within 1.22 times the sum of their covalent radii plus 0.1 Å, and hollows of different stacking aren't told apart.", "search": "The learned potential PET-MAD began 18 scans and 40 guesses with the bonds half made, and refined the lowest, which it also tried at 24 other places. Another learned potential climbed from 32 copies of the lowest tops. DFT tried 1 of the lowest paths, and a lower one may exist. Moves between sites and conformers are taken to be faster than the step. One calculator jumped between all these structures, which is the likely cause of any warning on its trajectory's energy.", "known_errors": ["Against 15 barriers of small molecules on Ru, Rh, Ir and NiAl, derived from measurements (three are those of functionals that match molecular beams, one of them RPBE), the mean absolute error was 0.41 eV (46% of the mean size) in rev-vdW-DF2, 0.50 (55%) in r²SCAN+rVV10, 0.35 (39%) in optB88-vdW and 0.16 (18%) in RPBE. On average rev-vdW-DF2 put the 7 from the gas 0.56 eV (77%) too low, the 5 splittings on the surface 0.29 eV (31%) too low and the 3 recombinations 0.28 eV (22%) too high. In rev-vdW-DF2, 29 differences between them of over 0.2 eV (0.87 on average) were 58% off, and 86% had the right sign. So rev-vdW-DF2 missed our pass mark (0.2 eV and 25%, with differences under 50% off and 85% right in sign). RPBE met it. Trends between faces are barely tested. No measured case had a halogen, a precursor or a large ligand, or was on Mo or a silicide.", "A random 162 steps were searched again on PET-MAD alone, about three times as hard and from another seed. In rev-vdW-DF2 its top was over 0.1 eV lower (about 14% of a typical barrier) in 24, and that much higher in 11. Only 10 of the lower ones were converged saddles that lead to the products, and those were at most 0.5 eV lower.", "As a test of the program alone, VASP made r²SCAN+rVV10 single points on the same structures for 1099 steps of smaller fragments without spin. Its barriers differed from our DFT code's by a mean 0.004 eV (0.6% of their mean size), and by at most 0.03."], "outcome": "The top is a saddle that was converged on DFT's forces, with a negative curvature along its mode. DFT relaxations from its two sides gave the structures before and after it. Those could stop at 0.05 eV/Å, so either may be a shelf and no true minimum.", "top_above_the_reactants_eV": {"rev-vdW-DF2": 1.11, "r²SCAN+rVV10": 1.21, "optB88-vdW": 1.14, "RPBE": 1.15, "range": "0.10 eV, 9% of their mean size (0.10 eV without RPBE)"}, "reaction_energy_eV": {"rev-vdW-DF2": -0.36, "r²SCAN+rVV10": -0.4, "optB88-vdW": -0.32, "RPBE": -0.28, "range": "0.12 eV, 35% of their mean size (0.08 eV without RPBE)", "signs": "agree"}, "rates": {"about": "By transition-state theory, at kT/h over the highest in free energy of the top and the two sides, with no tunnelling, diffusion or count of equivalent paths. Where two fragments meet, a constant is per site, and is to be multiplied by both coverages. The adsorbate's atoms vibrate harmonically on a rigid slab, with imaginary modes and those under 50 cm⁻¹ raised to that, which understates the entropy of what is loosely bound.", "°C": [200, 300, 400], "forward": {"rev-vdW-DF2_zero_point_change_to_the_top_eV": -0.08, "rev-vdW-DF2_prefactor_over_the_top_at_300_°C_per_s": "5.9e+12", "log10_rate_constant_per_s": {"rev-vdW-DF2": [1.7, 3.6, 5.0], "r²SCAN+rVV10": [0.7, 2.8, 4.4], "optB88-vdW": [1.4, 3.4, 4.9], "RPBE": [1.3, 3.3, 4.8], "range": [1.0, 0.8, 0.6], "range_without_RPBE": [1.0, 0.8, 0.6]}}, "backward": {"rev-vdW-DF2_zero_point_change_to_the_top_eV": 0.02, "rev-vdW-DF2_prefactor_over_the_top_at_300_°C_per_s": "3.0e+12", "log10_rate_constant_per_s": {"rev-vdW-DF2": [-3.4, -0.6, 1.3], "r²SCAN+rVV10": [-4.9, -1.8, 0.3], "optB88-vdW": [-3.2, -0.5, 1.4], "RPBE": [-2.9, -0.2, 1.6], "range": [2.0, 1.6, 1.3], "range_without_RPBE": [1.7, 1.3, 1.1]}}}, "in_rev-vdW-DF2": {"apart": {"CHCHO*": "C to 2 Rh; C to 1 Rh; O to 2 Rh", "C2H2*": "C to 2 Rh (×2)", "O*": "O to 4 Rh"}, "along_the_path": {"before": {"eV_against_the_top_on_the_structures_mesh": -1.08, "parting_C3–O5_Å": 1.34, "bonded": "C to 2 Rh; C to 1 Rh; O to 2 Rh"}, "top": {"eV_against_the_top_on_the_structures_mesh": 0.0, "parting_C3–O5_Å": 1.94, "bonded": "C to 2 Rh (×2); O to 2 Rh"}, "after": {"eV_against_the_top_on_the_structures_mesh": -1.05, "parting_C3–O5_Å": 3.09, "bonded": "C to 2 Rh (×2); O to 4 Rh"}}, "at_the_top": {"bonds_to_the_slab_Å": {"C1–Rh(s)": [2.01, 2.1], "C3–Rh(s)": [2.11, 2.16], "O5–Rh(s)": [1.93, 2.01]}, "own_bonds_Å": {"C1–H2": 1.1, "C1–C3": 1.4, "C3–H4": 1.09}, "bader_charge_e": -0.84, "bader_charges_e": {"C1": -0.21, "H2": 0.07, "C3": -0.09, "H4": 0.09, "O5": -0.7}, "work_function_eV": {"clean": 5.37, "with_it": 5.16}, "d_band_centre_of_the_bonded_atoms_when_clean_eV": -1.69, "largest_move_of_a_slab_atom_Å": 0.17, "wavenumbers_cm-1": "421i 156 313 351 365 447 467 544 709 856 959 1092 1191 2983 3044", "structure_Å": "C1 0.00 0.00 1.59; H2 0.66 0.17 2.45; C3 -1.05 -0.92 1.68; H4 -1.29 -1.49 2.59; O5 -2.68 0.10 1.46; Rh(s) 0.34 -1.44 0.10; Rh(s) 0.25 1.32 0.09; Rh(s) -2.44 -1.41 0.16; Rh(s) -2.47 1.44 0.09"}}, "run_times": ["a search for a fragment's poses with the learned potential PET-MAD (85 atoms): 541 s on 16 vCPUs (AMD EPYC).", "a search for a step's saddles with the learned potential PET-MAD (85 atoms): 1,392 s on 16 vCPUs (AMD EPYC).", "rev-vdW-DF2 search for a saddle and its ends in our DFT code, with the learned potential PET-MAD choosing the steps (85 atoms): 512 s on 16 vCPUs (AMD EPYC).", "rev-vdW-DF2 relaxation of a slab in our DFT code (80 atoms): 67 s on 16 vCPUs (Intel Xeon).", "rev-vdW-DF2 single point on a slab in our DFT code, with a search for lower electronic states, 3 runs (80 to 85 atoms): 26 to 687 s each on 16 vCPUs (AMD EPYC, Intel Xeon).", "r²SCAN+rVV10 single point on a slab in our DFT code, with a search for lower electronic states, 2 runs (80 to 85 atoms): 309 to 397 s each on 16 vCPUs (Intel Xeon).", "optB88-vdW single point on a slab in our DFT code, with a search for lower electronic states, 2 runs (80 to 85 atoms): 98 to 116 s each on 16 vCPUs (Intel Xeon).", "RPBE single point on a slab in our DFT code, with a search for lower electronic states, 2 runs (80 to 85 atoms): 41 to 90 s each on 16 vCPUs (Intel Xeon).", "searches for saddles and their ends with a learned potential, and not DFT (85 atoms): 6 s on one shared H100.", "rev-vdW-DF2 force constants of an adsorbate by finite differences in our DFT code (85 atoms): 827 s on 16 vCPUs (Intel Xeon)."]}